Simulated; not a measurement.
{"title": "In(CH₃)₂* → InCH₃* + CH₃(g), at a surface P atom on InP(110)", "sort": "desorption of a radical", "process": "epitaxy on InP from the vapour, or its doping, pretreatment or contamination", "equation": "In(CH₃)₂* → InCH₃* + CH₃(g)", "surface": "InP(110): unreconstructed, and the face of cleavage rather than the usual one of growth. It is clean but for the reacting site. The site is two bonded surface atoms (In and P), of which the first bears CH₃ and the second In(CH₃)₂. The step takes place at the second of those two atoms. In the equation, * marks a group on the surface.", "series": [{"series": "desorption of a radical, as the reaction changes (crystal: InP; face: (110); cover of the other sites: none; other atom's group: CH₃; at a surface P atom)", "what_changes": "the reaction", "here": "In(CH₃)₂* → InCH₃* + CH₃(g)"}, {"series": "desorption of a radical, as the crystal changes (reaction: In(CH₃)₂* → InCH₃* + CH₃(g); face: (110); cover of the other sites: none; group's atom: the anion; other atom's group: CH₃)", "what_changes": "the crystal", "here": "InP, at a surface P atom"}], "method": {"slab": "The slab has 5 atomic layers, and was built at the bulk's r²SCAN+rVV10 lattice constants. Its lowest layer is held, as is the underside's ending of H. The top's reconstruction and cover were chosen, and weren't tested against others. For this record DFT relaxed all but the 24 held atoms of the slab's 85 (In₃₁P₃₀C₃H₂₁), in a periodic cell of 12.49 by 11.77 Å at 90° (1.47 nm²) that is 27.5 Å high.", "dft": "Plane-wave PAW DFT in our DFT code, with a cutoff of 510 eV (around which the plane waves fade out), a 2×2 mesh of k-points shifted from Γ by 0.5 and 0.5 of a step, Gaussian smearing of 0.02 eV and a dipole correction. Each gas is one molecule in a box, at the same cutoff. Structures were converged on r²SCAN+rVV10's own forces, to 0.03 eV/Å unless a doubt says otherwise, by our optimiser, in which a learned potential only chooses the next point. Each energy is then a single point with a search for lower electronic states, magnetic ones included. The values in HSE06-D3(BJ), rev-vdW-DF2, RPBE and ωB97M-V are such single points on r²SCAN+rVV10's structures, and not those methods' own minima or saddles. RPBE has no dispersion term, so can put a state that dispersion binds, as it does a large adsorbed molecule, far too high.", "search": "Where a state's sites or forms were searched, that was done with the potential PET-MAD (PET-MAD-S 1.6, learned from r²SCAN without spin), with D3(BJ) added. DFT relaxed the lowest few, and its lowest is given, passing over any that were seen to have split or swapped atoms. A lower form may exist.", "warnings": "The optimiser's points go through the program's interface for dynamics, which can warn of a trajectory's energy whenever the search jumps to an unrelated structure. A real change of electronic state at a given structure shows against its single point, and is then listed as a doubt."}, "known_errors": ["Too few measurements were found to check this sort of step. Against the measured barrier to methyl's desorption from GaAs(001), whose face and coverage needn't be ours, r²SCAN+rVV10 was 0.37 eV too low (19% of its size). On the same structures the error was 0.26 eV (13%) in HSE06-D3(BJ), 0.36 eV (18%) in rev-vdW-DF2, 0.74 eV (38%) in RPBE.", "On our structures, mostly of non-metals, VASP's single points repeated 133 of r²SCAN+rVV10's barriers to 0.008 eV on average (1% of their mean size), and 159 reaction energies to 0.012 eV (1%). A finer k-mesh moved such values by under 0.01 eV on average (under 1%), and by 0.17 eV at most.", "Energies are electronic ones, extrapolated to no smearing, with no zero-point, thermal or entropy terms and no spin–orbit coupling. They hold for this slab and coverage, and the slab's size wasn't varied for this case."], "doubts": ["Some of these results are doubtful; see the notes after them."], "values": [{"quantity": "desorption energy", "definition": "The energy that it takes to break the In–C bond and carry the radical to the gas, with the surface relaxed before and after. No path between the two was calculated.", "eV": {"r²SCAN+rVV10": 2.2, "HSE06-D3(BJ)": 2.44, "rev-vdW-DF2": 2.21, "RPBE": 1.6}, "agreement": "The slab's 3 methods with dispersion agree on the sign, and span 0.24 eV, or 11% of r²SCAN+rVV10's value. RPBE, without dispersion, has the same sign as r²SCAN+rVV10."}], "states": {"about": "All of these are r²SCAN+rVV10's, unless a key names another method. An atom's number is its place in the cell, and a bonded neighbour is any atom within about 1.3 times the sum of the covalent radii, which at a saddle can be a mere contact. Atoms' moments are Hirshfeld's. A slab's gap and edges are those of the whole thin slab at its k-points, surface states and underside included, so they aren't the material's own. Those points omit Γ, so they can overstate even the slab's gap, and serve only to compare states. Where a molecule has no bound empty level, its LUMO is a state of its box. The dipole is the whole cell's, and is positive where its positive end is on top.", "each": [{"state": "the surface before", "formula": "In₃₁P₃₀C₃H₂₁", "forms_relaxed_by_dft": 2, "bonded_neighbours_Å": {"In77": "C82 2.16, C78 2.17, P4 2.53", "C78": "H80 1.09, H81 1.09, H79 1.09, In77 2.17"}, "bader_charges_e": {"In77": 1.14, "C78": -0.41}, "gap_eV": {"r²SCAN+rVV10": 2.02, "HSE06-D3(BJ)": 2.45}, "band_edges_from_the_vacuum_eV": {"r²SCAN+rVV10": {"highest_filled": -5.2, "lowest_empty": -3.17}, "HSE06-D3(BJ)": {"highest_filled": -5.43, "lowest_empty": -2.99}}, "dipole_e_Å": 0.31, "positions_Å": "P4 2.12 4.32 15.71; In77 1.98 2.27 17.19; C78 3.91 1.54 17.85; H79 4.19 2.11 18.74; H80 3.86 0.48 18.14; H81 4.69 1.72 17.11; C82 0.06 1.52 17.84"}, {"state": "the surface after", "formula": "In₃₁P₃₀C₂H₁₈", "forms_relaxed_by_dft": 2, "bonded_neighbours_Å": {"In77": "C78 2.18, P4 2.66, P6 2.80, In1 3.19"}, "bader_charges_e": {"In77": 0.85}, "moments_muB": {"cell": 1.0, "In77": 0.28, "In1": 0.19}, "gap_eV": {"r²SCAN+rVV10": 0.7, "HSE06-D3(BJ)": 1.01}, "band_edges_from_the_vacuum_eV": {"r²SCAN+rVV10": {"highest_filled": -5.06, "lowest_empty": -4.36}, "HSE06-D3(BJ)": {"highest_filled": -5.23, "lowest_empty": -4.22}}, "dipole_e_Å": 0.18, "positions_Å": "In1 0.00 -0.22 15.52; P4 1.95 4.13 15.84; P6 -1.95 4.14 15.83; In77 0.09 2.61 16.98; C78 -0.10 2.54 19.15"}, {"state": "CH₃ in the gas", "formula": "CH₃", "bonded_neighbours_Å": {"C1": "H4 1.08, H3 1.08, H2 1.08"}, "bader_charges_e": {"C1": -0.1}, "moments_muB": {"molecule": 1.0, "C1": 0.82}, "homo_lumo_gap_eV": {"r²SCAN+rVV10": 3.84, "HSE06-D3(BJ)": 4.4}}]}, "notes_on_the_results": {"doubts": ["As DFT relaxed the state “the surface after”, In1–In77 and P6–In77 formed."]}, "run_times": ["relaxations with the learned potential PET-MAD and D3(BJ), 2 runs (81 to 85 atoms): 66 to 88 s each on 8 vCPUs (AMD EPYC, Intel Xeon).", "r²SCAN+rVV10 relaxation in our DFT code, with the learned potential PET-MAD choosing the steps, 4 runs (81 to 85 atoms): 159 to 822 s each on 16 vCPUs (AMD EPYC, Intel Xeon).", "r²SCAN+rVV10 single point in our DFT code, with a search for lower electronic states, 4 runs (81 to 85 atoms): 170 to 412 s each on 16 vCPUs (AMD EPYC 9755, Intel Xeon 6975P-C).", "rev-vdW-DF2 single point in our DFT code, with a search for lower electronic states, 2 runs (81 to 85 atoms): 116 to 234 s each on 16 vCPUs (AMD EPYC, AMD EPYC 9755).", "RPBE single point in our DFT code, with a search for lower electronic states, 2 runs (81 to 85 atoms): 101 to 527 s each on 16 vCPUs (AMD EPYC 9755, Intel Xeon).", "HSE06-D3(BJ) single point in our DFT code, with a search for lower electronic states, 2 runs (81 to 85 atoms): 21 to 25 s each on one H100.", "ωB97M-V single point in our DFT code, with a search for lower electronic states (85 atoms): 63 s on one H100.", "r²SCAN+rVV10 relaxation of a molecule in our DFT code, with the learned potential PET-MAD choosing the steps (4 atoms): 38 s on 8 vCPUs (AMD EPYC).", "r²SCAN+rVV10 single point of a molecule in our DFT code, with a search for lower electronic states (4 atoms): 19 s on 8 vCPUs (AMD EPYC).", "rev-vdW-DF2 single point of a molecule in our DFT code, with a search for lower electronic states (4 atoms): 12 s on 8 vCPUs (AMD EPYC).", "RPBE single point of a molecule in our DFT code, with a search for lower electronic states (4 atoms): 8 s on 8 vCPUs (AMD EPYC).", "HSE06-D3(BJ) single point of a molecule in our DFT code, with a search for lower electronic states (4 atoms): 12 s on 8 vCPUs (AMD EPYC).", "ωB97M-V single point of a molecule in our DFT code, with a search for lower electronic states (4 atoms): 27 s on 8 vCPUs (AMD EPYC)."]}